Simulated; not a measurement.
{"formula": "Hf4CoPd", "space_group": "P4/mcc", "property": "electric field gradients and quadrupole couplings", "method": {"name": "r²SCAN", "program": "our DFT code", "known_error": "In our tests on 74 crystals, none a known magnet or with a U, 83 quadrupole couplings lay typically 10% from the measured ones, but small ones can be far off, and in four salts with nearly degenerate d orbitals Fe's Mössbauer splittings were mostly 1.6 to 3 times too large."}, "notes": ["The gradients are for atoms at rest. Vzz is the tensor's principal value of largest size. A coupling is the size of eQVzz/h, for the isotope's tabulated quadrupole moment Q (Stone, IAEA, INDC(NDS)-0833, 2021).", "Spin–orbit coupling is left out, which can move the gradients at and beside Hf. In our tests it moved some heavy elements' by next to nothing, and Bi's in Bi₂Se₃ by over half.", "The gradient at Pd is what is left of large parts that cancel. In our repeats of gradients over 0.3 × 10²¹ V/m² that passed our other checks, our DFT code's and VASP's sizes differed by over a quarter at 3 of 36 sites of Pd and 12 of 55 of Pt.", "The gradients are those of the magnetic state, whose order, uneven filling of the orbitals or slight distortion can give a site a gradient or an asymmetry that the structure's symmetry forbids. Where it makes a site's atoms differ, the largest is given. An NQR line leaves out the hyperfine field of that order, which would split it.", "The remaining notes are on the crystal's structure and ground state.", "r²SCAN puts the magnetic metals Cr, Fe and Co too low in energy beside many of their compounds, so one that has been made can seem unstable, most of all where that element is among its competing phases."], "caution": "Some of these results are doubtful; see the notes after them.", "structure": {"cell": {"a": 6.419, "c": 5.429}, "sites": [["Hf", "8m", 0.1528, 0.3212, 0], ["Co", "2a", 0, 0, 0.25], ["Pd", "2c", 0.5, 0.5, 0.25]], "relaxed_in": "r²SCAN", "starting_structure": "a calculated one from the Alexandria database"}, "values": {"sites": {"Hf": {"Vzz_1e21_V_per_m2": 17.7, "asymmetry": 0.7, "isotope": "177Hf", "quadrupole_coupling_size_MHz": 1442, "highest_NQR_line_MHz": 293}, "Co": {"Vzz_1e21_V_per_m2": -0.47, "asymmetry": 0.0, "Vzz_axis": "along c (towards a neighbouring Co)", "isotope": "59Co", "quadrupole_coupling_size_MHz": 4.77, "highest_NQR_line_MHz": 1.02}, "Pd": {"Vzz_1e21_V_per_m2": -6.46, "asymmetry": 0.0, "isotope": "105Pd", "quadrupole_coupling_size_MHz": 103, "highest_NQR_line_MHz": 30.9}}}, "ground_state": {"method": "r²SCAN", "program": "our DFT code", "energy_above_hull_meV_per_atom": 57, "magnetic_order": "antiferromagnetic", "kind_of_order_is_decided_in_this_method": false}, "notes_on_the_results": {"notes": ["By Löwdin's projections, Co's d orbitals hold 7.87 electrons, and dxy + dx²−y² − (dxz + dyz)/2 − dz² is +0.02, with z along the axis of Vzz. These counts move charge from anions to cations, so they compare only between sites with like neighbours, and to about 0.03 electron. A positive imbalance makes Vzz more positive, but uneven p orbitals, which aren't counted, often outweigh it.", "At Hf and Pd, a coarser mesh of k-points may change the gradient by up to a quarter, or by 0.04 × 10²¹ V/m² where it is small.", "The remaining notes are on the crystal's structure and ground state.", "The magnetic order is undecided, since the lowest states are too close to rank with confidence. DFT often gives a metal weak moments that the real one lacks, so this one's may not be real."]}, "run_times": {"this_property": ["Our DFT code, r²SCAN single point with electric field gradients, 2 runs (24 atoms, spin-polarised): 2.2 min (192 k-points) and 5.3 min (400 k-points) on 16 vCPUs (Intel Xeon).", "Our DFT code, r²SCAN single point (24 atoms, 192 k-points, spin-polarised): 2.8 min on 16 vCPUs (Intel Xeon).", "Together these used 2.7 vCPU-hours."]}}